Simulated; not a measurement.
{"formula": "Cs2TlIn3I6", "space_group": "C2/m", "property": "orbital make-up of the electronic states", "method": {"name": "r²SCAN+rVV10, with Löwdin's projections of the states", "program": "our DFT code", "known_error": "In our tests on 61 crystals, our DFT code and VASP agreed within 0.05 eV on a centre and 1 point on a share nine times in ten, but another choice of orbitals often changes a share by 10 to 60% of itself, and typically moves a centre by 0.1 eV, or by 0.3 for an early metal's d and 0.7 for a metal's p."}, "notes": ["Our DFT code projects the states on free atoms' orbitals, made orthogonal by Löwdin's method, and our own script averages over energy, so counts and shares are approximate.", "A shell's centre is the mean energy of the middle 80% of its filled states, over all its element's atoms, and its marks are the means around their 10% and 90% points. Its count includes its share of the bonds, so a formally empty shell has one too.", "Energies are from the valence-band top, and states are counted down to −17 eV. A shell may have gaps between its marks, so its centre is a mean and needn't be a level. Weight in a distant band can pull a mark far out, and the centre too.", "The shares of the highest filled and the lowest empty state are means over any states that are degenerate with them. Those within 0.3 eV can differ, since a flatter band nearby can outweigh that state.", "The rest of the states lies in shells that aren't named, such as most elements' outer s, or in no orbital, as between the atoms. Most metals' empty p shells aren't projected on, so their neighbours' counts and shares take in part of that weight.", "The empty d shell of Cs isn't projected on, so the other atoms' shares take in part of that weight.", "These states are calculated without spin–orbit coupling, which would split Cs 5p, I 5p, In 5p and Tl 6p.", "The remaining notes are on the crystal's structure and ground state.", "Without spin–orbit coupling, the gap in r²SCAN+rVV10 of a halide of Tl or Pb is typically about 10% too narrow.", "With spin–orbit coupling a gap in r²SCAN+rVV10 is usually too narrow, so it needn't be nearer the real one than the gap without."], "caution": "The crystal's structure or ground state is in some doubt; see the notes after the results.", "structure": {"cell": {"a": 20.767, "b": 5.243, "c": 9.76, "beta": 90.31}, "sites": [["Cs", "4i", 0.3159, 0, 0.7497], ["Tl", "2a", 0, 0, 0], ["In", "2c", 0, 0, 0.5], ["In", "4i", 0.338, 0, 0.2497], ["I", "4i", 0.1612, 0, 0.5202], ["I", "4i", 0.1625, 0, -0.0208], ["I", "4i", 0.4929, 0, 0.2509]], "relaxed_in": "r²SCAN+rVV10", "starting_structure": "a calculated one from the Alexandria database"}, "values": {"filled_shells": {"Cs 5p": {"electrons_per_atom": 6.0, "centre_eV": -8.03, "lower_mark_eV": -8.1, "upper_mark_eV": -8.0}, "Tl 6s": {"electrons_per_atom": 2.0, "centre_eV": -4.44, "lower_mark_eV": -5.2, "upper_mark_eV": -0.9}, "Tl 6p": {"electrons_per_atom": 0.9, "centre_eV": null, "lower_mark_eV": null, "upper_mark_eV": -1.3}, "In 5s": {"electrons_per_atom": 1.9, "centre_eV": -2.81, "lower_mark_eV": -4.3, "upper_mark_eV": -0.3}, "In 5p": {"electrons_per_atom": 1.0, "centre_eV": null, "lower_mark_eV": null, "upper_mark_eV": -1.4}, "I 5p": {"electrons_per_atom": 5.4, "centre_eV": -1.84, "lower_mark_eV": -3.3, "upper_mark_eV": -0.7}}, "shares_within_0.3_eV_of_the_valence_band_top_percent": {"I 5p": 59, "In 5s": 35, "In 5p": 2, "Tl 6s": 1, "Tl 6p": 1, "the rest": 2}, "shares_within_0.3_eV_of_the_conduction_band_bottom_percent": {"In 5p": 48, "Tl 6p": 34, "I 5p": 4, "the rest": 13}, "shares_of_the_highest_filled_state_percent": {"I 5p": 60, "In 5s": 31, "Tl 6s": 6, "In 5p": 1, "the rest": 1}, "shares_of_the_lowest_empty_state_percent": {"In 5p": 48, "Tl 6p": 36, "I 5p": 3, "the rest": 13}}, "ground_state": {"method": "r²SCAN+rVV10", "program": "our DFT code", "energy_above_hull_meV_per_atom": 52, "magnetic_order": "none"}, "notes_on_the_results": {"notes": ["Part of Tl 6p lies far down, among the s bands, which pull its lower mark down to −12.1 eV, and can pull its centre too, which comes out at −3.50 eV, so neither is given as a value.", "Part of In 5p lies far down, among the s bands, which pull its lower mark down to −12.1 eV, and can pull its centre too, which comes out at −3.44 eV, so neither is given as a value.", "The highest energy at which Cs 5p holds most of the states is −7.90 eV, and the next band begins 2.70 eV above that.", "The remaining notes are on the crystal's structure and ground state.", "The crystal's relaxation moved far from the starting structure."]}, "run_times": {"this_property": ["Our DFT code, r²SCAN+rVV10 single point with density of states (12 atoms, 75 k-points, 726-point k-mesh for the density of states): 1.9 min on 16 vCPUs (Intel Xeon)."]}}